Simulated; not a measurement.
{"formula": "FeNi2Al4", "space_group": "R-3m", "property": "orbital make-up of the electronic states", "method": {"name": "r²SCAN, with Löwdin's projections of the states", "program": "our DFT code", "known_error": "In our tests on 61 crystals, our DFT code and VASP agreed within 0.05 eV on a centre and 1 point on a share nine times in ten, but another choice of orbitals often changes a share by 10 to 60% of itself, and typically moves a centre by 0.1 eV, or by 0.3 for an early metal's d and 0.7 for a metal's p."}, "notes": ["Our DFT code projects the states on free atoms' orbitals, made orthogonal by Löwdin's method, and our own script averages over energy, so counts and shares are approximate.", "A shell's centre is the mean energy of the middle 80% of its filled states, over all its element's atoms, and its marks are the means around their 10% and 90% points. Its count includes its share of the bonds, so a formally empty shell has one too.", "Energies are from the Fermi level, and states are counted down to −12 eV, or −17 for Al 3p. A shell may have gaps between its marks, so its centre is a mean and needn't be a level. Weight in a distant band can pull a mark far out, and the centre too.", "Densities of states are of both spins, and are converged to about 5%, except beside narrow peaks and in dips. Those at the Fermi level are averaged over about 0.1 eV, so beside a steep edge they take in its tail.", "The rest of the states lies in shells that aren't named, such as most elements' outer s, or in no orbital, as between the atoms. Most metals' empty p shells aren't projected on, so their neighbours' counts and shares take in part of that weight.", "The remaining notes are on the crystal's structure and ground state.", "r²SCAN puts the magnetic metals Cr, Fe and Co too low in energy beside many of their compounds, so one that has been made can seem unstable, most of all where that element is among its competing phases.", "A non-collinear magnetic order, of which none was calculated, may be lower.", "r²SCAN can give a metal moments that are too large, or that the real one lacks, and can choose the wrong order."], "caution": "The crystal's structure or ground state is in some doubt; see the notes after the results.", "structure": {"cell": {"a": 4.038, "c": 19.517}, "sites": [["Fe", "3a", 0, 0, 0], ["Ni", "6c", 0, 0, 0.2537], ["Al", "6c", 0, 0, 0.129], ["Al", "6c", 0, 0, 0.3803]], "relaxed_in": "r²SCAN", "starting_structure": "a calculated one from the Alexandria database"}, "values": {"filled_shells": {"Fe 3d": {"electrons_per_atom": 7.0, "centre_eV": -2.21, "lower_mark_eV": -4.4, "upper_mark_eV": -0.6}, "Ni 3d": {"electrons_per_atom": 8.9, "centre_eV": -2.44, "lower_mark_eV": -3.9, "upper_mark_eV": -1.3}, "Al 3p": {"electrons_per_atom": 2.3, "centre_eV": -3.96, "lower_mark_eV": -8.0, "upper_mark_eV": -1.0}}, "states_at_the_fermi_level_per_eV_per_atom": 0.25, "mean_states_per_eV_per_atom_in_ranges_from_the_fermi_level": {"−1.5 to 0 eV": 0.62, "−0.3 to 0 eV": 0.28, "0 to 0.3 eV": 0.28, "0 to 1.5 eV": 0.35}, "shares_at_the_fermi_level_percent": {"Fe 3d": 36, "Al 3p": 29, "Ni 3d": 24, "the rest": 11}, "states_at_the_fermi_level_per_eV_per_atom_of_its_element": {"Fe 3d": 0.63, "Ni 3d": 0.21, "Al 3p": 0.12}}, "ground_state": {"method": "r²SCAN", "program": "our DFT code", "energy_above_hull_meV_per_atom": 19, "magnetic_order": "antiferromagnetic"}, "notes_on_the_results": {"notes": ["Within 1.5 eV of the Fermi level the density of states, per eV and atom and averaged over about 0.1 eV, is highest (0.97) at −0.75 eV. Within 1.5 eV of the Fermi level it is lowest (0.25) at the Fermi level.", "The remaining notes are on the crystal's structure and ground state.", "In its magnetic order, a distortion strains the crystal by up to 1.7% and shifts atoms by up to 0.06 Å, which is averaged out in the structure that is given."]}, "run_times": {"this_property": ["Our DFT code, r²SCAN single point with density of states (14 atoms, 324 k-points, 1,700-point k-mesh for the density of states, spin-polarised): 49 s on 16 vCPUs (AMD EPYC)."]}}